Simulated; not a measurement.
{"formula": "Cs3La2US6", "space_group": "C2/m", "property": "refractive index and optical absorption", "method": {"name": "r²SCAN+rVV10 by independent particles, moved to HSE06's gap, without excitons, local fields, phonons or spin–orbit coupling", "program": "dft", "known_error": "In our test on PbTe, whose gap spin–orbit coupling nearly closes, this method falsely made it a solar cell of 28% efficiency."}, "notes": ["Spin–orbit coupling, which is left out, splits a partly filled f shell, and may change the gap and this spectrum markedly.", "The onsets share the error of HSE06's gap. We have no test on such magnets, and in our tests on four magnetic dioxides of actinides HSE06 missed the measured gap by 0.3 eV on average.", "The remaining notes are on the crystal's structure and ground state.", "A partly filled 5f shell has several states in r²SCAN, and a calculation can end in one that is up to 0.1 eV per atom above the lowest, with another gap and another ranking of the magnetic orders.", "The ground state's moments on uranium are the spins alone, without the orbital moments that spin–orbit coupling brings. The real moments on uranium, and their order, may be quite different, or they may vanish.", "r²SCAN puts the filled 5f levels of uranium too high and the empty ones too low, so the real gap may be much wider than r²SCAN's.", "The ground state's two gaps alone don't show whether spin–orbit coupling has inverted the bands.", "r²SCAN+rVV10 can choose the wrong magnetic order, or give one to a crystal that really has none."], "caution": "Some of these results are doubtful; see the notes after them.", "structure": {"cell": {"a": 7.392, "b": 12.817, "c": 8.402, "beta": 107.1}, "sites": [["Cs", "2a", 0, 0, 0], ["Cs", "4g", 0, 0.3317, 0], ["La", "4h", 0, 0.1664, 0.5], ["U", "2d", 0, 0.5, 0.5], ["S", "4i", 0.2366, 0, 0.689], ["S", "8j", 0.2256, 0.3367, 0.6878]], "relaxed_in": "r²SCAN+rVV10", "starting_structure": "a calculated one from the Alexandria database"}, "values": {"refractive_index_at_long_wavelengths": 2.37, "electronic_permittivity": 5.6, "refractive_index_at_589_nm": 2.08, "refractive_index_at_589_nm_by_polarisation": {"at 4° from a": 1.99, "along b": 2.08, "nearly perpendicular to the ab plane": 2.17}, "birefringence_at_long_wavelengths": 0.322, "birefringence_at_589_nm": 0.173, "abbe_number": null, "onset_of_direct_absorption_at_1_per_μm_eV": 0.94, "onset_above_band_gap_eV": 0.03, "onset_of_direct_absorption_at_10_per_μm_eV": 3.83, "direct_absorption_at_589_nm_per_μm": 3.4, "efficiency_of_an_ideal_solar_cell_0.5_μm_thick_by_direct_absorption_percent": 28.9}, "ground_state": {"method": "r²SCAN+rVV10", "program": "dft", "energy_above_hull_meV_per_atom": 4, "magnetic_order": "antiferromagnetic"}, "notes_on_the_results": {"notes": ["Spin–orbit coupling takes much of r²SCAN+rVV10's gap, so this spectrum, which lacks it, may be far from the real one.", "Every transition is moved up by 0.69 eV, which makes the least direct gap 0.93 eV, as in HSE06. That is also its band gap, to within 0.02 eV.", "The transition across r²SCAN+rVV10's least direct gap is weak: its Kane energy 2|p|²/m is 0.10 eV, as a mean over polarisations. That is summed over the 2 transitions within about 0.03 eV of the lowest. The first transition at that point whose mean Kane energy is 1 eV or more lies 2.75 eV higher.", "Some polarisation reaches 1 per μm at 0.93 eV, and at 1.02 eV all of them do, a spread of 0.09 eV. The first polarisation lies at 10° from a and the last nearly perpendicular to the ab plane, 84° apart.", "Up to 8 eV, the mean ε₂, smoothed by 0.1 eV, has peaks of 2.2 at 1.2 eV, 0.78 at 2.6 eV and 5.4 at 5.4 eV.", "Light of 589 nm lies above the direct gap, so the index there is the real part of a complex one, which we haven't tested and which can change fast with the wavelength. The mean index rises by 0.1378 from 656 to 486 nm, for an Abbe number of 7.9, which doesn't count, since the crystal absorbs at or near those wavelengths.", "Sunlight (AM1.5G) offers 52.1 mA/cm² above the band gap of 0.91 eV, of which a film 500 nm thick on a mirror, with no reflection at its front, absorbs 50.1. With only the radiative loss of a perfect absorber with that gap, a film's efficiency would be 28.9%. That is as uncertain as the absorption near the edge.", "The shift exceeds the gap that it corrects, so the strength of the absorption near the edge is uncertain. Where that absorption is strong, the index is uncertain too, even at long wavelengths. In a magnet one shift for all transitions is crude, and those within an ion's own shell, which colour many such crystals, are missing. With uranium, spin–orbit coupling could lower the edge by anything from almost nothing to about 1.2 eV, and no value from this spectrum is corrected for that. If p, d or f levels of uranium form a band edge, spin–orbit coupling mixes them, which can brighten a weak or forbidden transition, though not one that parity forbids, and can shrink the spread between polarisations. r²SCAN+rVV10 misplaces the f levels of La and uranium, so the transitions from or to them are unreliable."]}, "run_times": {"this_property": ["HSE06 single point with band energies, 3 runs (24 atoms, 12 k-points, spin-polarised): from 11 min to 51 min (both of those: bands at 7 k-points) on 32 vCPUs, summing to 98 min.", "PBEsol+U single point, 2 runs (24 atoms, 4 k-points, spin-polarised): 28 s to 7.8 min each on 4 vCPUs (Intel Xeon).", "PBEsol+U search for the lowest filling of the orbitals (24 atoms, 4 k-points, spin-polarised, light settings): 7.9 min on 4 vCPUs (Intel Xeon).", "r²SCAN+rVV10 single point with independent-particle optics, 2 runs (24 atoms, 120 k-points, spin-polarised): 6.0 min (1 k-point for the optics, 104 empty bands) and 1.8 h (204 empty bands, k·p interpolation between the k-points) on 16 vCPUs (Intel Xeon).", "Together these used 84 vCPU-hours."]}}